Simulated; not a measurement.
{"title": "CH₃* + H* → CH₄(g), at facing atoms of two dimer rows (Ge–CH₃ and Ge–H) on otherwise H-covered Si(001)-2×1", "sort": "recombinative desorption", "process": "epitaxy on Si from the vapour, or its doping, pretreatment or contamination", "equation": "CH₃* + H* → CH₄(g)", "surface": "H-covered Si(001)-2×1: rows of dimers, eight to a cell. Each dangling bond bears H, except at the reacting site. The site is facing atoms of two dimer rows (Ge and Ge), of which the first bears CH₃ and the second H. In the equation, * marks a group on the surface.", "series": [{"series": "recombinative desorption, as the reaction changes (crystal: Si; face: (001)-2×1; cover of the other sites: H; site: facing atoms of two dimer rows; site's atoms: Ge and Ge)", "what_changes": "the reaction", "here": "CH₃* + H* → CH₄(g), at facing atoms of two dimer rows (Ge–CH₃ and Ge–H)"}, {"series": "recombinative desorption, as the site changes (reaction: CH₃* + H* → CH₄(g); crystal: Si; face: (001)-2×1; cover of the other sites: H; site's atoms: Ge and Ge)", "what_changes": "the site", "here": "at facing atoms of two dimer rows (Ge–CH₃ and Ge–H)"}, {"series": "recombinative desorption, as the site's atoms change (reaction: CH₃* + H* → CH₄(g); crystal: Si; face: (001)-2×1; cover of the other sites: H; site: facing atoms of two dimer rows)", "what_changes": "the site's atoms", "here": "at facing atoms of two dimer rows (Ge–CH₃ and Ge–H)"}, {"series": "recombinative desorption, as the cover of the other sites changes (reaction: CH₃* + H* → CH₄(g); crystal: Si; face: (001)-2×1; at facing atoms of two dimer rows (Ge–CH₃ and Ge–H))", "what_changes": "the cover of the other sites", "here": "H"}], "method": {"slab": "The slab has 7 atomic layers, and was built at the bulk's r²SCAN+rVV10 lattice constants. Its lowest two layers are held, as is the underside's ending of H. The top's reconstruction and cover were chosen, and weren't tested against others. For this record DFT relaxed all but the 64 held atoms of the slab's 163 (Ge₂Si₁₁₀CH₅₀), in a periodic cell of 15.37 by 15.37 Å at 90° (2.36 nm²) that is 25 Å high.", "dft": "Plane-wave PAW DFT in our DFT code, with a cutoff of 510 eV (around which the plane waves fade out), the single k-point (0.25, 0.25), Gaussian smearing of 0.02 eV and a dipole correction. Each gas is one molecule in a box, at the same cutoff. Structures were converged on r²SCAN+rVV10's own forces, to 0.03 eV/Å unless a doubt says otherwise, by our optimiser, in which a learned potential only chooses the next point. Each energy is then a single point with a search for lower electronic states, magnetic ones included. The values in HSE06-D3(BJ), rev-vdW-DF2 and RPBE are such single points on r²SCAN+rVV10's structures, and not those methods' own minima or saddles. RPBE has no dispersion term, so can put a state that dispersion binds, as it does a large adsorbed molecule, far too high.", "search": "Paths were searched with the potential PET-MAD (PET-MAD-S 1.6, learned from r²SCAN without spin), with D3(BJ) added. From 1 choice of reacting atoms it relaxed 98 poses with the bonds half made, tried to climb from 4 of them to saddles, and drove the bonds from 10 other starts, and found 14 paths, repeats included. 2 of the lowest paths were then tried in DFT. The record gives one that runs downhill from the gas if there is one, and otherwise the lowest, preferring those without side reactions. Each saddle has a negative curvature in DFT, and was followed down on both sides. A lower path, or another reaction altogether, may exist.", "clusters": "A value “on a cluster” is the slab's in HSE06-D3(BJ), plus the named method's less HSE06-D3(BJ)'s on CH22Ge2Si9, which is cut from each structure around the reacting atoms, with H on its 16 cut bonds. A gas is its own cluster. Those runs are our DFT code's, all-electron and scalar-relativistic, with the functionals in x2c-TZVPPall with added diffuse functions, and with no counterpoise correction. Whatever the cluster leaves out, such as most of a molecule's binding by dispersion, stays the hybrid's. As a test of the cut, the change from r²SCAN+rVV10 to HSE06-D3(BJ) in the barrier differs by 0.00 eV between cluster and slab, or 0% of that value.", "zero_point_terms": "They are harmonic, from the vibrations of 15 atoms at and around the reacting bonds, with all the others held. Each is for r²SCAN+rVV10's own states, and needn't suit a method whose value is between others.", "warnings": "The optimiser's points go through the program's interface for dynamics, which can warn of a trajectory's energy whenever the search jumps to an unrelated structure. A real change of electronic state at a given structure shows against its single point, and is then listed as a doubt."}, "known_errors": ["This sort of step missed our check against measurements. Against 6 measured barriers to the desorption of H₂ from Si, Ge and diamond, and of HCl and HBr from Ge, with zero-point terms added and the lowest of our mechanisms for each, r²SCAN+rVV10 was off by 0.33 eV on average (15% of their mean size), and too high in 4. On the same structures the error was 0.34 eV (15%) in HSE06-D3(BJ), 0.43 eV (19%) in rev-vdW-DF2, 0.49 eV (21%) in RPBE. Of 8 differences over 0.3 eV between those cases, r²SCAN+rVV10 had the right sign in 8, and was off by 0.63 eV (39%) on average. Most of the references rest on desorption peaks with an assumed prefactor, and are uncertain by about 15%. The largest misses, on diamond, are each for one mechanism. ", "In 94 random steps of this kind, a second search with two to four times the tries found a path more than 0.1 eV lower, or one with no barrier, in 6, where barriers averaged 1.0 eV. Six slower ones hadn't ended, and neither search can find a mechanism that wasn't among its routes.", "On our structures, mostly of non-metals, VASP's single points repeated 133 of r²SCAN+rVV10's barriers to 0.008 eV on average (1% of their mean size), and 159 reaction energies to 0.012 eV (1%). A finer k-mesh moved such values by under 0.01 eV on average (under 1%), and by 0.17 eV at most.", "Energies are electronic ones, extrapolated to no smearing, with no zero-point, thermal or entropy terms and no spin–orbit coupling. They hold for this slab and coverage, and the slab's size wasn't varied for this case."], "doubts": ["Some of these results are doubtful; see the notes after them."], "reacting_bonds": {"site_and_mechanism": "the two groups join and leave", "bonds_to_form": ["C160–H159"], "bonds_to_break": ["Ge11–C160", "Ge10–H159"]}, "outcome": "One saddle was found on the path.", "values": [{"quantity": "barrier", "definition": "The energy of the saddle less that of the path's start.", "eV": {"r²SCAN+rVV10": 2.27, "HSE06-D3(BJ)": 2.43, "rev-vdW-DF2": 2.04, "RPBE": 2.23, "ωB97M-V on a cluster": 2.97}, "agreement": "The slab's 3 methods with dispersion span 0.39 eV, or 17% of r²SCAN+rVV10's value.", "zero_point_term_to_add_eV": {"r²SCAN+rVV10": -0.07}}, {"quantity": "reverse barrier", "definition": "The energy of the saddle less that of the path's end.", "eV": {"r²SCAN+rVV10": 1.01, "HSE06-D3(BJ)": 1.15, "rev-vdW-DF2": 0.85, "RPBE": 1.14, "ωB97M-V on a cluster": null}, "agreement": "The slab's 3 methods with dispersion span 0.30 eV, or 30% of r²SCAN+rVV10's value.", "zero_point_term_to_add_eV": {"r²SCAN+rVV10": -0.1}}, {"quantity": "reaction energy", "definition": "The energy of the products apart less that of the surface before the step. It's negative where the step releases energy. The surface after is the lowest of 3 relaxed forms.", "eV": {"r²SCAN+rVV10": 1.36, "HSE06-D3(BJ)": 1.41, "rev-vdW-DF2": 1.29, "RPBE": 0.94, "ωB97M-V on a cluster": null}, "agreement": "The slab's 3 methods with dispersion agree on the sign, and span 0.12 eV, or 9% of r²SCAN+rVV10's value. RPBE, without dispersion, has the same sign as r²SCAN+rVV10.", "zero_point_term_to_add_eV": {"r²SCAN+rVV10": 0.02}}, {"quantity": "reaction energy before anything leaves", "definition": "The energy of the path's end less that of the surface before the step.", "eV": {"r²SCAN+rVV10": 1.22, "HSE06-D3(BJ)": 1.24, "rev-vdW-DF2": 1.14, "RPBE": 1.06, "ωB97M-V on a cluster": null}, "agreement": "The slab's 3 methods with dispersion agree on the sign, and span 0.10 eV, or 8% of r²SCAN+rVV10's value. RPBE, without dispersion, has the same sign as r²SCAN+rVV10.", "zero_point_term_to_add_eV": {"r²SCAN+rVV10": 0.04}}, {"quantity": "desorption energy of what leaves", "definition": "The energy of the products apart less that of the path's end. It includes the surface's relaxation afterwards, and no barrier to it was searched for.", "eV": {"r²SCAN+rVV10": 0.14, "HSE06-D3(BJ)": 0.18, "rev-vdW-DF2": 0.15, "RPBE": -0.11, "ωB97M-V on a cluster": null}, "agreement": "The slab's 3 methods with dispersion agree on the sign, and span 0.04 eV, or 29% of r²SCAN+rVV10's value. RPBE, without dispersion, has the opposite sign to r²SCAN+rVV10.", "zero_point_term_to_add_eV": {"r²SCAN+rVV10": -0.02}}], "rate_constants": {"about": "log₁₀ of rates in s⁻¹ over one saddle at one site, by harmonic transition-state theory. Each takes its method's energies, and r²SCAN+rVV10's quantum vibrations of the atoms that the zero-point terms cover, with those under 50 cm⁻¹ raised to that. The spread is that of the methods with dispersion. It isn't the whole error, since tunnelling, other paths, anharmonic motion and the other atoms' entropy are left out. None is given where a barrier is too low for the theory, or from a molecule that the method binds by under 3kT. They haven't been checked against measurements, and aren't rates of growth or etching.", "tables": [{"of": "From the path's start over the saddle.", "rates": [{"celsius": 400, "log10_per_second": {"r²SCAN+rVV10": -3.6, "HSE06-D3(BJ)": -4.8, "rev-vdW-DF2": -1.8, "RPBE": -3.3, "ωB97M-V on a cluster": -8.8}, "spread_in_decades": 7.0}, {"celsius": 600, "log10_per_second": {"r²SCAN+rVV10": 0.2, "HSE06-D3(BJ)": -0.7, "rev-vdW-DF2": 1.6, "RPBE": 0.5, "ωB97M-V on a cluster": -3.8}, "spread_in_decades": 5.4}, {"celsius": 800, "log10_per_second": {"r²SCAN+rVV10": 2.7, "HSE06-D3(BJ)": 1.9, "rev-vdW-DF2": 3.8, "RPBE": 2.9, "ωB97M-V on a cluster": -0.6}, "spread_in_decades": 4.4}, {"celsius": 1000, "log10_per_second": {"r²SCAN+rVV10": 4.3, "HSE06-D3(BJ)": 3.7, "rev-vdW-DF2": 5.3, "RPBE": 4.5, "ωB97M-V on a cluster": 1.6}, "spread_in_decades": 3.7}]}]}, "notes": ["ωB97M-V on a cluster gave no energy for the path's end and the surface after the step. A closed shell or a doublet on the cluster can't stand for the slab's spin."], "states": {"about": "All of these are r²SCAN+rVV10's, unless a key names another method. An atom's number is its place in the cell, and a bonded neighbour is any atom within about 1.3 times the sum of the covalent radii, which at a saddle can be a mere contact. Energies count from the surface before the step, with any arriving gas far away. An imaginary wavenumber is from DFT's curvature along a direction that the optimiser's model gave, so its size is a lower limit. Stiff vibrations are the harmonic ones above 1300 cm⁻¹, of the atoms around the reacting bonds alone. Bader's charges are left out where their basins were doubtful, and on a slab with covalent bonds between like atoms, where their signs can mislead. Löwdin's are on another scale, and are too positive by the electrons that their orbitals miss, as their mean shows. Atoms' moments are Hirshfeld's. A slab's gap and edges are those of the whole thin slab at its k-points, surface states and underside included, so they aren't the material's own. Those points omit Γ, so they can overstate even the slab's gap, and serve only to compare states. Where a molecule has no bound empty level, its LUMO is a state of its box. The dipole is the whole cell's, and is positive where its positive end is on top.", "in_order": [{"state": "the surface before the step", "is": "a minimum", "energy_eV": 0.0, "lengths_Å": {"C160–H159": 3.99, "Ge11–C160": 1.98, "Ge10–H159": 1.54}, "stiff_vibrations_per_cm": [1451, 1458, 2057, 2147, 2159, 3040, 3134, 3139], "bonded_neighbours_Å": {"Ge10": "H159 1.54, Si26 2.39, Si22 2.39, Si9 2.45", "Ge11": "C160 1.98, Si23 2.40, Si27 2.40, Si12 2.45", "H159": "Ge10 1.54", "C160": "H162 1.09, H161 1.09, H163 1.09, Ge11 1.98"}, "loewdin_charges_e": {"Ge10": 0.02, "Ge11": 0.22, "H159": -0.02, "C160": -0.67, "mean of all atoms": 0.04}, "gap_eV": {"r²SCAN+rVV10": 1.99, "HSE06-D3(BJ)": 2.44}, "band_edges_from_the_vacuum_eV": {"r²SCAN+rVV10": {"highest_filled": -5.29, "lowest_empty": -3.3}, "HSE06-D3(BJ)": {"highest_filled": -5.54, "lowest_empty": -3.1}}, "dipole_e_Å": 0.32}, {"state": "the path's start", "is": "a minimum", "energy_eV": -0.04, "lengths_Å": {"C160–H159": 3.99, "Ge11–C160": 1.97, "Ge10–H159": 1.54}, "stiff_vibrations_per_cm": [1450, 1454, 2054, 2149, 2160, 3036, 3127, 3133], "bonded_neighbours_Å": {"Ge10": "H159 1.54, Si26 2.39, Si22 2.39, Si9 2.45", "Ge11": "C160 1.97, Si27 2.40, Si23 2.40, Si12 2.45", "H159": "Ge10 1.54", "C160": "H162 1.09, H161 1.09, H163 1.09, Ge11 1.97"}, "loewdin_charges_e": {"Ge10": 0.02, "Ge11": 0.23, "H159": -0.02, "C160": -0.67, "mean of all atoms": 0.04}, "gap_eV": {"r²SCAN+rVV10": 1.99, "HSE06-D3(BJ)": 2.44}, "dipole_e_Å": 0.31}, {"state": "the saddle", "is": "a saddle", "energy_eV": 2.23, "lengths_Å": {"C160–H159": 1.44, "Ge11–C160": 2.53, "Ge10–H159": 1.79}, "angles_deg": {"Ge11–C160–H159": 156, "Ge10–H159–C160": 139}, "imaginary_wavenumber_per_cm": 1039, "stiff_vibrations_per_cm": [1317, 1356, 1383, 2160, 2163, 3081, 3262, 3269], "bonded_neighbours_Å": {"Ge10": "H159 1.79, Si26 2.40, Si22 2.40, Si9 2.48", "Ge11": "Si27 2.40, Si23 2.40, Si12 2.51", "H159": "Ge10 1.79", "C160": "H163 1.08, H161 1.08, H162 1.08"}, "loewdin_charges_e": {"Ge10": -0.03, "Ge11": -0.01, "H159": 0.09, "C160": -0.56, "mean of all atoms": 0.04}, "gap_eV": {"r²SCAN+rVV10": 1.19, "HSE06-D3(BJ)": 1.49}, "dipole_e_Å": 0.35}, {"state": "the path's end", "is": "a minimum", "energy_eV": 1.22, "lengths_Å": {"C160–H159": 1.09, "Ge11–C160": 3.88, "Ge10–H159": 3.75}, "bonded_neighbours_Å": {"Ge10": "Si22 2.39, Si26 2.39, Si9 2.45", "Ge11": "Si23 2.40, Si27 2.40, Si12 2.45", "H159": "C160 1.09", "C160": "H159 1.09, H161 1.09, H162 1.09, H163 1.09"}, "loewdin_charges_e": {"Ge10": -0.05, "Ge11": -0.05, "H159": 0.21, "C160": -0.64, "mean of all atoms": 0.04}, "moments_muB": {"cell": 0.0, "Ge11": -0.54, "Ge10": 0.54}, "gap_eV": {"r²SCAN+rVV10": 1.01, "HSE06-D3(BJ)": 1.37}, "dipole_e_Å": 0.22}, {"state": "the surface after the step", "is": "a minimum", "stiff_vibrations_per_cm": [2160, 2162], "bonded_neighbours_Å": {"Ge10": "Si26 2.39, Si22 2.39, Si9 2.45", "Ge11": "Si27 2.39, Si23 2.39, Si12 2.45"}, "loewdin_charges_e": {"Ge10": -0.05, "Ge11": -0.05, "mean of all atoms": 0.04}, "moments_muB": {"cell": 0.0, "Ge11": -0.56, "Ge10": 0.56}, "gap_eV": {"r²SCAN+rVV10": 1.03, "HSE06-D3(BJ)": 1.38}, "band_edges_from_the_vacuum_eV": {"r²SCAN+rVV10": {"highest_filled": -5.09, "lowest_empty": -4.07}, "HSE06-D3(BJ)": {"highest_filled": -5.26, "lowest_empty": -3.88}}, "dipole_e_Å": 0.19}, {"state": "the leaving gas", "is": "a molecule of CH₄", "lengths_Å": {"C160–H159": 1.09}, "bonded_neighbours_Å": {"H159": "C160 1.09", "C160": "H163 1.09, H161 1.09, H159 1.09, H162 1.09"}, "loewdin_charges_e": {"H159": 0.21, "C160": -0.65, "mean of all atoms": 0.04}, "homo_lumo_gap_eV": {"r²SCAN+rVV10": 9.73, "HSE06-D3(BJ)": 10.18}}]}, "structures": {"about": "Positions in Å of the reacting groups and the atoms that hold them, with the vacuum along +z. The slab is periodic in its plane, so two bonded atoms may be printed a cell apart. The minima and saddles are r²SCAN+rVV10's.", "the path's start": "Si9 0.68 7.69 14.99; Ge10 3.13 7.69 15.02; Ge11 8.39 7.69 15.05; Si12 10.84 7.69 14.99; Si22 3.74 5.74 13.76; Si23 7.80 5.75 13.76; Si26 3.74 9.63 13.76; Si27 7.80 9.62 13.76; H159 3.68 7.69 16.45; C160 7.65 7.69 16.88; H161 7.99 6.80 17.41; H162 7.98 8.58 17.41; H163 6.56 7.68 16.83", "the saddle": "Si9 0.71 7.69 15.04; Ge10 3.18 7.69 15.06; Ge11 8.28 7.69 15.06; Si12 10.79 7.69 15.05; Si22 3.74 5.76 13.75; Si23 7.80 5.76 13.72; Si26 3.74 9.62 13.75; Si27 7.80 9.62 13.72; H159 4.56 7.69 16.20; C160 6.00 7.69 16.16; H161 6.16 6.77 16.70; H162 6.16 8.64 16.65; H163 5.94 7.66 15.08", "the path's end": "Si9 0.66 7.69 14.99; Ge10 3.11 7.69 15.01; Ge11 8.42 7.69 15.02; Si12 10.87 7.69 14.99; Si22 3.74 5.74 13.77; Si23 7.79 5.74 13.77; Si26 3.75 9.64 13.77; Si27 7.79 9.63 13.77; H159 4.79 5.96 17.89; C160 5.72 6.22 17.38; H161 6.57 5.88 17.98; H162 5.78 7.29 17.24; H163 5.74 5.72 16.41"}, "notes_on_the_results": {"doubts": ["A further relaxation, which began with an unpaired electron on each lone dangling bond, lowered the path's end by 0.34 eV and the surface after the step by 0.39 eV in r²SCAN+rVV10, and the values use that form. The way to it wasn't calculated, and any other state with two such bonds may be too high by about as much."]}, "run_times": ["relaxations with the learned potential PET-MAD and D3(BJ) (163 atoms): 23 s on 8 vCPUs (Intel Xeon).", "search for the step's paths with the learned potential PET-MAD and D3(BJ) (163 atoms): 796 s on 16 vCPUs (Intel Xeon).", "r²SCAN+rVV10 relaxation in our DFT code, with the learned potential PET-MAD choosing the steps, 8 runs (158 to 165 atoms): 50 to 527 s each on 16 vCPUs (AMD EPYC, Intel Xeon).", "r²SCAN+rVV10 single point in our DFT code, with a search for lower electronic states, 10 runs (158 to 163 atoms): 90 to 595 s each on 16 vCPUs (AMD EPYC, Intel Xeon).", "r²SCAN+rVV10 search for saddles and their ends in our DFT code, with the learned potential PET-MAD choosing the steps (163 atoms): 814 s on 16 vCPUs (AMD EPYC).", "r²SCAN+rVV10 relaxation of a molecule in our DFT code, with the learned potential PET-MAD choosing the steps (5 atoms): 26 s on 8 vCPUs (AMD EPYC).", "r²SCAN+rVV10 single point of a molecule in our DFT code, with a search for lower electronic states (5 atoms): 26 s on 8 vCPUs (Intel Xeon).", "rev-vdW-DF2 single point of a molecule in our DFT code, with a search for lower electronic states (5 atoms): 16 s on 8 vCPUs (AMD EPYC).", "RPBE single point of a molecule in our DFT code, with a search for lower electronic states (5 atoms): 12 s on 8 vCPUs (Intel Xeon).", "HSE06-D3(BJ) single point of a molecule in our DFT code, with a search for lower electronic states (5 atoms): 19 s on 8 vCPUs (AMD EPYC).", "rev-vdW-DF2 single point in our DFT code, with a search for lower electronic states (163 atoms): 66 s on 16 vCPUs (AMD EPYC).", "RPBE single point in our DFT code, with a search for lower electronic states (163 atoms): 87 s on 16 vCPUs (AMD EPYC).", "HSE06-D3(BJ) single point in our DFT code, with a search for lower electronic states (163 atoms): 21 s on one H200.", "rev-vdW-DF2 single points on 4 structures in our DFT code, with a search for lower electronic states (163 atoms): 1,250 s on 16 vCPUs (Intel Xeon).", "RPBE single points on 4 structures in our DFT code, with a search for lower electronic states (163 atoms): 380 s on 16 vCPUs (AMD EPYC).", "HSE06-D3(BJ) single points on 4 structures in our DFT code, with a search for lower electronic states (163 atoms): 2,727 s on 16 vCPUs (AMD EPYC).", "r²SCAN+rVV10 force constants by finite differences in our DFT code, 5 runs (158 to 163 atoms): 1,021 to 10,621 s each on 16 vCPUs (AMD EPYC, Intel Xeon).", "r²SCAN+rVV10 force constants by finite differences in our DFT code (5 atoms): 93 s on 8 vCPUs (Intel Xeon).", "single points of a molecule or a capped cluster in HSE06-D3(BJ), ωB97M-V, r²SCAN+rVV10, in a triple-zeta basis, in our DFT code, 4 runs (5 to 34 atoms): 4 to 70 s each on 8 vCPUs (AMD EPYC)."]}